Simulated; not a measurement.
{"material": "amorphous Al₀.₆Si₀.₄O₁.₇ on Si", "family": "amorphous insulators on silicon, germanium and other cubic channels", "design": {"channel": "Si", "host": "Al", "guest": "Si", "share": 0.4, "nitrogen": 0}, "what": "one periodic stack of amorphous Al₀.₆Si₀.₄O₁.₇ and Si(001), with two interfaces", "formula": "Al30O101Si108", "method": "A stack is periodic, with two abrupt interfaces on Si(001), and has no native oxide, interlayer, hydrogen or fixed charge. The insulator has just enough extra anions to take the electrons of the faces' cut bonds. The insulator was melted and quenched between the faces by the learned potential PET-MAD, with every mass set to 25 u, under restraints that keep the channel whole, its back bonds free of anions, the anions apart and the film unpolarised. Then r²SCAN relaxed it for up to about eight steps at one k-point, with the channel's inner planes held, and lined up the two sides by the potentials at their atoms. The insulator's edges are medians over 6 cells of the glass alone, which PET-MAD quenched and r²SCAN relaxed. They are from PBE0 with 1/ε∞ of exact exchange, in one snapshot of PET-MAD's zero-point and 300 K vibrations. The channel's edges are HSE06's at r²SCAN's lattice, with the valence edge raised as spin–orbit coupling raises r²SCAN's. The code is our DFT code, but for the channel's lattice and spin–orbit shift and the glass's ε∞, which are VASP's.", "check_against_measurements": {"summary": "This method failed its check, against internal photoemission from one group on 12 channels and photoemission from seven groups on silicon. Between channels, a change in the insulator's conduction edge over the channel's valence edge was 0.68 eV off (root mean square), where 0.5 was allowed and predicting no change gives 0.70. A change of insulator was 0.69 eV off for electrons, against 0.64, and 0.87 for holes, against 0.92. Without silica, both were about twice as far off as predicting no change. Against internal photoemission, the conduction edges of insulators other than silica lay 0.5 eV too low on silicon, on average, and 0.5 eV too high on germanium. Barriers for holes were 0.7 eV too high on average, and Al₂O₃'s and HfO₂'s on silicon 0.9 to 2.3 eV too high. Nine of the alloy channels weren't compared, SiGe among them. The channel's gap, which the barrier for electrons subtracts, is unchecked, as are the density, the permittivity and the bonds.", "properties": {}}, "caveats": ["The potential feels no long-range field, and it sets where the ions near the interface end up, and so the interface's dipole. Melting eight pairs again in r²SCAN moved their mean barriers by up to 0.7 eV, and the standard errors leave that out.", "A stack has a gap if r²SCAN gives it over 0.3 eV at its one k-point. The others are averaged in, and the mean is unsound if they are the majority.", "By our own rule, a cell is partly crystallised if its cations' strongest Bragg peak is over half a perfect crystal's. Glassy ones have 0.15 to 0.4 of it, and some lie between.", "The hybrid's gaps of these glasses can miss those of real films by about 2 eV either way. Silica's is 9.9 eV against a measured 8.9 (Afanas'ev and Stesmans, 2000)."], "why_null": "On silicon, melts by this potential put the conduction edges of Al₂O₃, AlN and ZrO₂ 0.9 to 1.7 eV below those from internal photoemission, so such melts' barriers are left null where the cations are mostly Al or mostly Zr.", "against_photoemission": "This very pair wasn't compared. In the check's Al₂O₃ on Si, the insulator's conduction edge over the channel's valence edge is 1.37 eV below the median of 4 series of measurements (whose values span 0.6 eV), and the barrier for holes is 1.87 eV above the median of 6 series of measurements (whose values span 1.0 eV). This design may miss by another amount.", "this_stack": {"electron_barrier_ev": null, "hole_barrier_ev": null, "r2scan_gap_at_one_k_point_ev": 1.207}, "mean_of_all_stacks": {"electron_barrier_ev": null, "hole_barrier_ev": null, "percent_with_a_gap": 90.0}, "partly_crystallised": false, "strongest_bragg_peak_of_the_cations": 0.188, "mean_atom_of_the_channel_faces": {"bonds_to_insulator_anions": 2.0, "bonds_to_insulator_cations": 0.062, "bonds_along_the_face": 0.0, "share_with_under_four_bonds": 0.0}, "largest_force_left_ev_angstrom": 0.081, "quench_ps": 13.8, "structure_from_learned_potential": {"lattice_angstrom": [[10.88, 0.0, 0.0], [0.0, 10.88, 0.0], [0.0, 0.0, 32.527]], "sites_fractional": [["Si", 0.9574, 0.9563, 0.417], ["Si", 0.2491, 0.2639, 0.4233], ["Si", 0.9675, 0.4711, 0.419], ["Si", 0.2809, 0.7727, 0.4209], ["Si", 0.4711, 0.9956, 0.4259], ["Si", 0.7547, 0.2689, 0.4186], ["Si", 0.5594, 0.5516, 0.4222], ["Si", 0.7522, 0.7578, 0.4064], ["Si", 0.1222, 0.3764, 0.3783], ["Si", 0.3661, 0.1296, 0.3802], ["Si", 0.1229, 0.8681, 0.3792], ["Si", 0.389, 0.6294, 0.3803], ["Si", 0.6257, 0.3864, 0.3771], ["Si", 0.8664, 0.1201, 0.3786], ["Si", 0.6135, 0.8913, 0.3767], ["Si", 0.8788, 0.6194, 0.3731], ["Si", 0.9986, 0.2465, 0.3365], ["Si", 0.2468, 1.0, 0.3367], ["Si", 0.005, 0.7476, 0.334], ["Si", 0.2534, 0.5033, 0.3377], ["Si", 0.4973, 0.2522, 0.3373], ["Si", 0.7463, 0.0029, 0.3341], ["Si", 0.5003, 0.7544, 0.3348], ["Si", 0.75, 0.4988, 0.3326], ["Si", 0.125, 0.125, 0.2927], ["Si", 0.375, 0.375, 0.2927], ["Si", 0.125, 0.625, 0.2927], ["Si", 0.375, 0.875, 0.2927], ["Si", 0.625, 0.125, 0.2927], ["Si", 0.875, 0.375, 0.2927], ["Si", 0.625, 0.625, 0.2927], ["Si", 0.875, 0.875, 0.2927], ["Si", 0.0, 0.0, 0.2509], ["Si", 0.25, 0.25, 0.2509], ["Si", 0.0, 0.5, 0.2509], ["Si", 0.25, 0.75, 0.2509], ["Si", 0.5, 0.0, 0.2509], ["Si", 0.75, 0.25, 0.2509], ["Si", 0.5, 0.5, 0.2509], ["Si", 0.75, 0.75, 0.2509], ["Si", 0.125, 0.375, 0.209], ["Si", 0.375, 0.125, 0.209], ["Si", 0.125, 0.875, 0.209], ["Si", 0.375, 0.625, 0.209], ["Si", 0.625, 0.375, 0.209], ["Si", 0.875, 0.125, 0.209], ["Si", 0.625, 0.875, 0.209], ["Si", 0.875, 0.625, 0.209], ["Si", 0.0, 0.25, 0.1672], ["Si", 0.25, 0.0, 0.1672], ["Si", 0.0, 0.75, 0.1672], ["Si", 0.25, 0.5, 0.1672], ["Si", 0.5, 0.25, 0.1672], ["Si", 0.75, 0.0, 0.1672], ["Si", 0.5, 0.75, 0.1672], ["Si", 0.75, 0.5, 0.1672], ["Si", 0.125, 0.125, 0.1254], ["Si", 0.375, 0.375, 0.1254], ["Si", 0.125, 0.625, 0.1254], ["Si", 0.375, 0.875, 0.1254], ["Si", 0.625, 0.125, 0.1254], ["Si", 0.875, 0.375, 0.1254], ["Si", 0.625, 0.625, 0.1254], ["Si", 0.875, 0.875, 0.1254], ["Si", 0.9985, 0.0007, 0.082], ["Si", 0.2526, 0.2512, 0.0859], ["Si", 0.9939, 0.5019, 0.0829], ["Si", 0.2527, 0.7504, 0.0842], ["Si", 0.503, 0.9946, 0.0843], ["Si", 0.7529, 0.2545, 0.0815], ["Si", 0.5047, 0.4945, 0.0826], ["Si", 0.7515, 0.7504, 0.0815], ["Si", 0.1264, 0.3745, 0.0458], ["Si", 0.3806, 0.127, 0.0461], ["Si", 0.1309, 0.8755, 0.0418], ["Si", 0.3784, 0.6228, 0.0438], ["Si", 0.632, 0.379, 0.0363], ["Si", 0.88, 0.1332, 0.0388], ["Si", 0.6257, 0.876, 0.0392], ["Si", 0.8737, 0.6256, 0.0368], ["Si", 0.0339, 0.2411, 0.9988], ["Si", 0.2365, 0.0302, 0.0045], ["Si", 0.0368, 0.7232, 0.001], ["Si", 0.2359, 0.5113, 0.0051], ["Si", 0.5263, 0.2182, 0.0025], ["Si", 0.7393, 0.02, 0.9991], ["Si", 0.5072, 0.7328, 0.9996], ["Si", 0.7236, 0.5348, 0.9903], ["O", 0.4452, 0.1815, 0.6015], ["O", 0.6294, 0.1188, 0.9871], ["O", 0.5729, 0.1945, 0.6878], ["Al", 0.5845, 0.0338, 0.6896], ["Al", 0.7338, 0.8866, 0.7546], ["O", 0.4803, 0.2223, 0.7718], ["Si", 0.0716, 0.8023, 0.9129], ["O", 0.0653, 0.2431, 0.8706], ["O", 0.8272, 0.3651, 0.5329], ["O", 0.0422, 0.2547, 0.6623], ["Al", 0.2174, 0.1769, 0.8669], ["Si", 0.758, 0.7155, 0.6735], ["Al", 0.864, 0.1487, 0.7858], ["O", 0.2844, 0.7349, 0.6361], ["O", 0.253, 0.8734, 0.7135], ["O", 0.8687, 0.6157, 0.6746], ["Al", 0.8322, 0.9843, 0.9083], ["O", 0.4369, 0.4731, 0.7519], ["O", 0.8681, 0.2691, 0.8238], ["O", 0.7401, 0.8172, 0.8023], ["O", 0.292, 0.2754, 0.8295], ["O", 0.1063, 0.0436, 0.5326], ["O", 0.0229, 0.4587, 0.711], ["O", 0.3399, 0.9496, 0.5921], ["Si", 0.3588, 0.339, 0.9354], ["O", 0.846, 0.1514, 0.6048], ["O", 0.5897, 0.6337, 0.7927], ["O", 0.9887, 0.908, 0.8891], ["O", 0.5324, 0.5089, 0.4688], ["O", 0.8678, 0.3625, 0.431], ["O", 0.5259, 0.0102, 0.8298], ["O", 0.7508, 0.6245, 0.8572], ["O", 0.7465, 0.0275, 0.6791], ["O", 0.2441, 0.7029, 0.4646], ["O", 0.2332, 0.6323, 0.742], ["O", 0.5896, 0.9751, 0.742], ["Al", 0.9564, 0.4359, 0.5095], ["O", 0.3104, 0.0747, 0.7603], ["Al", 0.2183, 0.0358, 0.5704], ["O", 0.3127, 0.9912, 0.9638], ["O", 0.1713, 0.0993, 0.6986], ["O", 0.4429, 0.9343, 0.8998], ["O", 0.8381, 0.0142, 0.7529], ["O", 0.1035, 0.6615, 0.672], ["O", 0.3096, 0.7459, 0.544], ["O", 0.3735, 0.8833, 0.4358], ["O", 0.8724, 0.0837, 0.5246], ["Al", 0.5522, 0.0729, 0.7834], ["Si", 0.3902, 0.2511, 0.563], ["O", 0.0558, 0.7432, 0.5966], ["Al", 0.5875, 0.1731, 0.4963], ["O", 0.2182, 0.8256, 0.9173], ["O", 0.6901, 0.176, 0.7845], ["O", 0.1561, 0.0866, 0.6159], ["O", 0.812, 0.9638, 0.9608], ["Si", 0.4962, 0.52, 0.7948], ["Al", 0.1041, 0.6902, 0.7802], ["O", 0.1807, 0.4651, 0.8806], ["Al", 0.9989, 0.6986, 0.5482], ["O", 0.4707, 0.2941, 0.5218], ["O", 0.0933, 0.3481, 0.5294], ["O", 0.3169, 0.5122, 0.516], ["Al", 0.8289, 0.9897, 0.6344], ["Al", 0.3818, 0.7892, 0.589], ["O", 0.5083, 0.0576, 0.4698], ["O", 0.638, 0.6464, 0.6548], ["Al", 0.2916, 0.4778, 0.7304], ["Al", 0.3149, 0.2301, 0.7765], ["O", 0.5858, 0.4038, 0.8105], ["O", 0.4535, 0.2579, 0.961], ["O", 0.1359, 0.614, 0.989], ["Si", 0.6657, 0.7127, 0.8272], ["Si", 0.9886, 0.5986, 0.7031], ["Al", 0.8644, 0.1026, 0.7074], ["Al", 0.145, 0.1937, 0.5114], ["O", 0.6927, 0.9494, 0.8866], ["O", 0.4241, 0.7774, 0.9605], ["O", 0.5608, 0.962, 0.639], ["O", 0.0831, 0.5644, 0.8137], ["O", 0.9569, 0.2042, 0.7412], ["Al", 0.2405, 0.726, 0.6971], ["O", 0.9586, 0.4691, 0.8844], ["O", 0.8512, 0.8512, 0.4293], ["Si", 0.8187, 0.4622, 0.5707], ["Al", 0.4261, 0.0432, 0.6275], ["O", 0.1019, 0.8258, 0.8066], ["O", 0.9651, 0.0303, 0.6655], ["O", 0.4649, 0.5294, 0.6135], ["Si", 0.3506, 0.88, 0.9333], ["Si", 0.0908, 0.1113, 0.6578], ["O", 0.7534, 0.9644, 0.5844], ["O", 0.6663, 0.3653, 0.7347], ["Al", 0.0719, 0.9478, 0.8377], ["O", 0.8925, 0.4147, 0.6105], ["O", 0.3497, 0.3517, 0.4453], ["Si", 0.1505, 0.6699, 0.6235], ["O", 0.0559, 0.68, 0.8857], ["Al", 0.4199, 0.4166, 0.4868], ["O", 0.6624, 0.6603, 0.4315], ["Al", 0.8135, 0.5352, 0.8941], ["Si", 0.6109, 0.3027, 0.7758], ["Si", 0.257, 0.6544, 0.5103], ["O", 0.9089, 0.564, 0.5474], ["O", 0.9915, 0.6866, 0.7417], ["O", 0.1896, 0.5363, 0.6038], ["O", 0.6824, 0.2363, 0.4603], ["O", 0.0128, 0.0026, 0.4593], ["Si", 0.6648, 0.307, 0.6886], ["O", 0.3817, 0.5373, 0.8254], ["Si", 0.5593, 0.9209, 0.8679], ["Al", 0.3263, 0.4233, 0.8558], ["O", 0.6374, 0.4064, 0.6536], ["Al", 0.6453, 0.8599, 0.6069], ["O", 0.1696, 0.2027, 0.4602], ["O", 0.6477, 0.1456, 0.5449], ["O", 0.2944, 0.4715, 0.6776], ["O", 0.6118, 0.6343, 0.9844], ["Al", 0.328, 0.4655, 0.627], ["O", 0.0019, 0.7816, 0.9563], ["O", 0.1976, 0.0289, 0.8554], ["O", 0.7821, 0.8207, 0.6374], ["O", 0.2428, 0.2572, 0.9157], ["O", 0.8075, 0.2566, 0.6809], ["O", 0.8679, 0.1368, 0.8976], ["O", 0.7362, 0.7801, 0.7159], ["O", 0.3071, 0.3647, 0.5817], ["O", 0.5602, 0.7761, 0.8554], ["Al", 0.0651, 0.3082, 0.7196], ["O", 0.6894, 0.5205, 0.5847], ["O", 0.1257, 0.6053, 0.5298], ["O", 0.003, 0.5105, 0.4655], ["O", 0.016, 0.3211, 0.9571], ["Al", 0.8946, 0.2797, 0.6358], ["O", 0.5363, 0.7729, 0.5851], ["O", 0.424, 0.3996, 0.8968], ["Al", 0.1943, 0.4608, 0.5524], ["Si", 0.9331, 0.1838, 0.8571], ["O", 0.9548, 0.8227, 0.5226], ["O", 0.2896, 0.4383, 0.9649], ["Si", 0.0695, 0.5527, 0.8617], ["O", 0.1311, 0.1282, 0.9897], ["O", 0.7705, 0.5079, 0.9437], ["Al", 0.9752, 0.9711, 0.5092], ["Si", 0.6061, 0.5277, 0.6264], ["O", 0.2165, 0.3292, 0.7451], ["O", 0.2838, 0.1646, 0.5425], ["Si", 0.2868, 0.0164, 0.7156], ["Al", 0.0872, 0.3511, 0.9108], ["O", 0.3965, 0.0408, 0.6819], ["Si", 0.7775, 0.0985, 0.5607], ["O", 0.9599, 0.0654, 0.8247]]}, "structure_after_r2scan": {"lattice_angstrom": [[10.88, 0.0, 0.0], [0.0, 10.88, 0.0], [0.0, 0.0, 32.527]], "sites_fractional": [["Si", 0.9566, 0.9568, 0.4156], ["Si", 0.2523, 0.2577, 0.4201], ["Si", 0.9706, 0.4736, 0.4182], ["Si", 0.2792, 0.7698, 0.4194], ["Si", 0.4701, 0.9898, 0.4234], ["Si", 0.7605, 0.269, 0.4206], ["Si", 0.5582, 0.5514, 0.422], ["Si", 0.7512, 0.7562, 0.4062], ["Si", 0.1223, 0.375, 0.378], ["Si", 0.3695, 0.1264, 0.3783], ["Si", 0.1223, 0.8675, 0.379], ["Si", 0.3892, 0.6278, 0.3799], ["Si", 0.6314, 0.3874, 0.3786], ["Si", 0.867, 0.1214, 0.3787], ["Si", 0.6135, 0.8888, 0.3763], ["Si", 0.8769, 0.6179, 0.3729], ["Si", 0.9978, 0.2468, 0.3359], ["Si", 0.2467, 0.9983, 0.3359], ["Si", 0.0045, 0.7466, 0.3339], ["Si", 0.2532, 0.5029, 0.3371], ["Si", 0.5012, 0.2529, 0.3371], ["Si", 0.7458, 0.0033, 0.3341], ["Si", 0.5, 0.7534, 0.3343], ["Si", 0.7499, 0.4983, 0.3322], ["Si", 0.125, 0.125, 0.2927], ["Si", 0.375, 0.375, 0.2927], ["Si", 0.125, 0.625, 0.2927], ["Si", 0.375, 0.875, 0.2927], ["Si", 0.625, 0.125, 0.2927], ["Si", 0.875, 0.375, 0.2927], ["Si", 0.625, 0.625, 0.2927], ["Si", 0.875, 0.875, 0.2927], ["Si", 0.0, 0.0, 0.2509], ["Si", 0.25, 0.25, 0.2509], ["Si", 0.0, 0.5, 0.2509], ["Si", 0.25, 0.75, 0.2509], ["Si", 0.5, 0.0, 0.2509], ["Si", 0.75, 0.25, 0.2509], ["Si", 0.5, 0.5, 0.2509], ["Si", 0.75, 0.75, 0.2509], ["Si", 0.125, 0.375, 0.209], ["Si", 0.375, 0.125, 0.209], ["Si", 0.125, 0.875, 0.209], ["Si", 0.375, 0.625, 0.209], ["Si", 0.625, 0.375, 0.209], ["Si", 0.875, 0.125, 0.209], ["Si", 0.625, 0.875, 0.209], ["Si", 0.875, 0.625, 0.209], ["Si", 0.0, 0.25, 0.1672], ["Si", 0.25, 0.0, 0.1672], ["Si", 0.0, 0.75, 0.1672], ["Si", 0.25, 0.5, 0.1672], ["Si", 0.5, 0.25, 0.1672], ["Si", 0.75, 0.0, 0.1672], ["Si", 0.5, 0.75, 0.1672], ["Si", 0.75, 0.5, 0.1672], ["Si", 0.125, 0.125, 0.1254], ["Si", 0.375, 0.375, 0.1254], ["Si", 0.125, 0.625, 0.1254], ["Si", 0.375, 0.875, 0.1254], ["Si", 0.625, 0.125, 0.1254], ["Si", 0.875, 0.375, 0.1254], ["Si", 0.625, 0.625, 0.1254], ["Si", 0.875, 0.875, 0.1254], ["Si", 0.9987, 0.0004, 0.0821], ["Si", 0.2524, 0.2511, 0.0855], ["Si", 0.9941, 0.5015, 0.0828], ["Si", 0.2522, 0.7499, 0.084], ["Si", 0.5023, 0.9951, 0.0842], ["Si", 0.7524, 0.2542, 0.0814], ["Si", 0.504, 0.4944, 0.0827], ["Si", 0.7504, 0.7507, 0.0815], ["Si", 0.125, 0.3733, 0.045], ["Si", 0.3792, 0.126, 0.0454], ["Si", 0.1298, 0.8744, 0.0411], ["Si", 0.3763, 0.6203, 0.0434], ["Si", 0.6294, 0.3781, 0.036], ["Si", 0.8783, 0.1312, 0.0388], ["Si", 0.6236, 0.8756, 0.039], ["Si", 0.8721, 0.625, 0.0368], ["Si", 0.0314, 0.2382, 0.999], ["Si", 0.2352, 0.0289, 0.0039], ["Si", 0.0349, 0.7211, 0.0009], ["Si", 0.2337, 0.5095, 0.0042], ["Si", 0.5241, 0.2175, 0.0017], ["Si", 0.7363, 0.0197, 0.9992], ["Si", 0.5057, 0.7313, 0.0004], ["Si", 0.7208, 0.5344, 0.9914], ["O", 0.4289, 0.1693, 0.5995], ["O", 0.6274, 0.1189, 0.9856], ["O", 0.5591, 0.1777, 0.6849], ["Al", 0.5703, 0.0175, 0.6883], ["Al", 0.7214, 0.8704, 0.7525], ["O", 0.4687, 0.2055, 0.77], ["Si", 0.0688, 0.7953, 0.9125], ["O", 0.0569, 0.2327, 0.8699], ["O", 0.8127, 0.3497, 0.5282], ["O", 0.0271, 0.2414, 0.6597], ["Al", 0.2101, 0.1675, 0.8664], ["Si", 0.7421, 0.6972, 0.6716], ["Al", 0.8565, 0.1341, 0.7833], ["O", 0.2657, 0.7186, 0.6334], ["O", 0.2345, 0.8601, 0.7101], ["O", 0.8542, 0.5997, 0.6738], ["Al", 0.8262, 0.9754, 0.9079], ["O", 0.4261, 0.4624, 0.7484], ["O", 0.8633, 0.2567, 0.8202], ["O", 0.7303, 0.8008, 0.8], ["O", 0.2826, 0.2646, 0.8278], ["O", 0.0915, 0.0357, 0.5312], ["O", 0.0082, 0.4426, 0.7096], ["O", 0.3248, 0.9372, 0.5911], ["Si", 0.3533, 0.3355, 0.9344], ["O", 0.8309, 0.1348, 0.6027], ["O", 0.5785, 0.6199, 0.7911], ["O", 0.9853, 0.8995, 0.8875], ["O", 0.5279, 0.5076, 0.4685], ["O", 0.8768, 0.3589, 0.4403], ["O", 0.5257, 0.998, 0.8292], ["O", 0.7406, 0.6107, 0.8556], ["O", 0.7324, 0.0102, 0.6773], ["O", 0.2385, 0.6977, 0.4626], ["O", 0.2207, 0.6172, 0.738], ["O", 0.5772, 0.9609, 0.7408], ["Al", 0.9335, 0.4115, 0.4976], ["O", 0.2917, 0.0613, 0.7583], ["Al", 0.2063, 0.0253, 0.5678], ["O", 0.3078, 0.9901, 0.962], ["O", 0.1558, 0.0871, 0.696], ["O", 0.4387, 0.9251, 0.8989], ["O", 0.8256, 0.9986, 0.7509], ["O", 0.0877, 0.6426, 0.6692], ["O", 0.2972, 0.7361, 0.5419], ["O", 0.3715, 0.8795, 0.4349], ["O", 0.851, 0.0625, 0.5226], ["Al", 0.5459, 0.0596, 0.7825], ["Si", 0.3784, 0.2382, 0.5596], ["O", 0.0352, 0.7221, 0.5942], ["Al", 0.5811, 0.1674, 0.4945], ["O", 0.2152, 0.82, 0.9166], ["O", 0.6814, 0.1645, 0.7815], ["O", 0.1434, 0.0758, 0.6134], ["O", 0.808, 0.9631, 0.9603], ["Si", 0.484, 0.5068, 0.7918], ["Al", 0.0938, 0.6794, 0.7781], ["O", 0.171, 0.455, 0.8785], ["Al", 0.9854, 0.6819, 0.5438], ["O", 0.4612, 0.2851, 0.5197], ["O", 0.0784, 0.3325, 0.5222], ["O", 0.3056, 0.5011, 0.5129], ["Al", 0.8135, 0.9722, 0.6326], ["Al", 0.3646, 0.7763, 0.5875], ["O", 0.5083, 0.0515, 0.4672], ["O", 0.6251, 0.6251, 0.6523], ["Al", 0.2804, 0.4625, 0.7269], ["Al", 0.3025, 0.2153, 0.7751], ["O", 0.5732, 0.3901, 0.807], ["O", 0.4496, 0.257, 0.9601], ["O", 0.1343, 0.6128, 0.9878], ["Si", 0.6556, 0.6982, 0.8257], ["Si", 0.9756, 0.5828, 0.7015], ["Al", 0.8513, 0.0861, 0.7051], ["Al", 0.1365, 0.1786, 0.5061], ["O", 0.6898, 0.9303, 0.8858], ["O", 0.4206, 0.7751, 0.9613], ["O", 0.5438, 0.9466, 0.6379], ["O", 0.0724, 0.557, 0.8125], ["O", 0.9454, 0.1878, 0.7382], ["Al", 0.2231, 0.7127, 0.6937], ["O", 0.9491, 0.4636, 0.883], ["O", 0.851, 0.8511, 0.4283], ["Si", 0.809, 0.4479, 0.5656], ["Al", 0.411, 0.0316, 0.6261], ["O", 0.0931, 0.817, 0.8033], ["O", 0.9515, 0.0152, 0.6625], ["O", 0.4522, 0.5067, 0.611], ["Si", 0.3466, 0.875, 0.9336], ["Si", 0.076, 0.0986, 0.655], ["O", 0.7338, 0.9492, 0.5833], ["O", 0.6515, 0.3503, 0.731], ["Al", 0.0662, 0.9367, 0.836], ["O", 0.8814, 0.3977, 0.6057], ["O", 0.3519, 0.3463, 0.4424], ["Si", 0.1326, 0.6505, 0.6203], ["O", 0.0551, 0.6732, 0.8847], ["Al", 0.4158, 0.4115, 0.4847], ["O", 0.6613, 0.6601, 0.4319], ["Al", 0.804, 0.5278, 0.8944], ["Si", 0.5987, 0.2888, 0.7726], ["Si", 0.2469, 0.6439, 0.5078], ["O", 0.8929, 0.5509, 0.5422], ["O", 0.9815, 0.6736, 0.7394], ["O", 0.1739, 0.5184, 0.6006], ["O", 0.68, 0.2327, 0.4601], ["O", 0.0049, 0.0069, 0.4588], ["Si", 0.6521, 0.2895, 0.6853], ["O", 0.3687, 0.5237, 0.8219], ["Si", 0.5548, 0.9074, 0.8676], ["Al", 0.3165, 0.4128, 0.8541], ["O", 0.6287, 0.386, 0.6492], ["Al", 0.6277, 0.8434, 0.6059], ["O", 0.1755, 0.1895, 0.4562], ["O", 0.6322, 0.136, 0.5443], ["O", 0.2799, 0.4487, 0.6741], ["O", 0.6107, 0.6352, 0.9834], ["Al", 0.3119, 0.4466, 0.6232], ["O", 0.9979, 0.7768, 0.9554], ["O", 0.1916, 0.0213, 0.8522], ["O", 0.7663, 0.8035, 0.6357], ["O", 0.2378, 0.2516, 0.914], ["O", 0.7944, 0.2385, 0.6782], ["O", 0.8553, 0.1265, 0.8937], ["O", 0.7162, 0.764, 0.7135], ["O", 0.2904, 0.3498, 0.5771], ["O", 0.5509, 0.7638, 0.8535], ["Al", 0.0541, 0.2929, 0.7172], ["O", 0.6785, 0.5035, 0.5813], ["O", 0.117, 0.595, 0.5278], ["O", 0.0043, 0.5194, 0.4643], ["O", 0.0097, 0.3135, 0.9561], ["Al", 0.8799, 0.2657, 0.6327], ["O", 0.5186, 0.7553, 0.5851], ["O", 0.4161, 0.3934, 0.8947], ["Al", 0.1767, 0.4458, 0.547], ["Si", 0.9263, 0.1733, 0.8545], ["O", 0.9496, 0.8116, 0.5197], ["O", 0.2833, 0.4368, 0.9628], ["Si", 0.0606, 0.5454, 0.8607], ["O", 0.1304, 0.1274, 0.9888], ["O", 0.7674, 0.5046, 0.9444], ["Al", 0.9632, 0.9606, 0.5071], ["Si", 0.5943, 0.508, 0.6226], ["O", 0.205, 0.3147, 0.7431], ["O", 0.2754, 0.1487, 0.5386], ["Si", 0.2696, 0.0031, 0.7136], ["Al", 0.0814, 0.3419, 0.9102], ["O", 0.3812, 0.027, 0.6806], ["Si", 0.7601, 0.0824, 0.5593], ["O", 0.9547, 0.0542, 0.8222]]}, "definitions": "The barrier for holes is the channel's valence edge less the insulator's, and that for electrons is the insulator's conduction edge less the channel's. By our own rule, the glass's valence edge passes over one filled level for every 20 anions, which in oxides usually puts it 0.2 to 0.7 eV under the highest, and with nitrogen can put it further. Its conduction edge passes over up to as many empty levels that are spread over fewer than ten atoms.", "run_times": ["r²SCAN and HSE06 on the channel's crystal in our DFT code (8 atoms): 26 s on 16 vCPUs (Intel Xeon).", "melt, quench and vibrations of the glass with PET-MAD, 6 runs (116 atoms): 2,317 to 2,415 s each on 4 vCPUs (AMD EPYC).", "r²SCAN relaxation of the glass in our DFT code, 6 runs (116 atoms): 118 to 211 s each on 16 vCPUs (AMD EPYC, Intel Xeon).", "levels of the glass in our DFT code, once with HSE06 and twice with dielectric-dependent PBE0, 6 runs (116 atoms): 167 to 314 s each on 16 vCPUs (AMD EPYC, Intel Xeon).", "melt and quench of the insulator on the channel with PET-MAD, 10 runs (239 atoms): 591 to 939 s each on 16 vCPUs (Intel Xeon).", "r²SCAN relaxation of the stack in our DFT code, 10 runs (239 atoms): 81 to 166 s each on 16 vCPUs (AMD EPYC)."]}